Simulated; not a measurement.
{"formula": "Pr2NF3", "space_group": "C2/m", "property": "refractive index and optical absorption", "method": {"name": "r²SCAN by independent particles, moved to HSE06's gap, without excitons, local fields, phonons or spin–orbit coupling", "program": "our DFT code", "known_error": "We have no test with 4f electrons held in the core, and in our tests on 54 other crystals with direct gaps over 1.2 eV, it missed the refractive index measured below the gap by 3% on average."}, "notes": ["The 4f electrons of Pr are held in the core, so every transition from or to them is missing, and the real crystal can absorb light below these onsets.", "The onsets share the error of HSE06's gap. In our tests on six semiconductors with 4f electrons in the core, HSE06's gap was narrower than the measured one, mostly an edge of absorption, by 0.35 eV on average and by up to 0.6.", "Coordinates of k are in the reciprocal axes of the conventional cell.", "The remaining notes are on the crystal's structure and ground state.", "Pr is calculated as trivalent, with its 4f electrons held in the core, so their moment and levels are left out. Its PAW file is pslibrary's, regenerated with an added f projector that was set by agreement with VASP.", "Pr's filled 4f level can really lie above the anions' bands, and narrow the gap greatly.", "The gap in r²SCAN is usually too narrow, unless a real 4f level lies inside it."], "values": {"refractive_index_at_long_wavelengths": 1.95, "electronic_permittivity": 3.78, "refractive_index_at_589_nm": 2.0, "refractive_index_at_589_nm_by_polarisation": {"at 33° from a": 1.94, "at 43° from c": 2.01, "along b": 2.04}, "birefringence_at_long_wavelengths": 0.08, "birefringence_at_589_nm": 0.094, "abbe_number": 25, "onset_of_direct_absorption_at_1_per_μm_eV": 4.58, "onset_above_band_gap_eV": 0.62, "onset_of_direct_absorption_at_10_per_μm_eV": 4.84, "direct_absorption_at_589_nm_per_μm": 0, "efficiency_of_an_ideal_solar_cell_0.5_μm_thick_by_direct_absorption_percent": 0.0}, "structure": {"cell": {"a": 13.728, "b": 4.043, "c": 7.064, "beta": 99.91}, "sites": [["Pr", "4i", 0.1076, 0, 0.3863], ["Pr", "4i", 0.3773, 0, 0.1446], ["N", "4i", 0.0657, 0, 0.698], ["F", "4i", 0.1995, 0, 0.0927], ["F", "4i", 0.3129, 0, 0.4654], ["F", "4i", 0.431, 0, 0.8279]], "relaxed_in": "r²SCAN", "starting_structure": "a guess, made by putting other elements into another crystal's structure, and relaxing or resizing it with learned potentials"}, "ground_state": {"method": "r²SCAN", "program": "our DFT code", "energy_above_hull_meV_per_atom": 0, "magnetic_order_without_4f_moments": "none"}, "notes_on_the_results": {"notes": ["Every transition is moved up by 0.77 eV, which makes the least direct gap 4.20 eV, as in HSE06. The band gap in HSE06 is 3.96 eV, and without phonons nothing is absorbed between the two.", "The transition across r²SCAN's least direct gap, at a point near k = (1, 0.4, 0), is forbidden or nearly so: its Kane energy 2|p|²/m is under 0.01 eV. The first transition at that point whose mean Kane energy is 1 eV or more lies 0.83 eV higher.", "Direct absorption that is under 1 per μm, but can still matter in a thick piece, begins at the least direct gap of 4.20 eV.", "Some polarisation reaches 1 per μm at 4.53 eV, and at 4.84 eV all of them do, a spread of 0.30 eV. The first polarisation lies at 25° from c and the last along b, 90° apart.", "Up to 11 eV, the mean ε₂, smoothed by 0.1 eV, has peaks of 3.2 at 5.1 eV, 5.1 at 6.0 eV and 3.5 at 10.0 eV."]}, "run_times": {"this_property": ["Our DFT code, HSE06 single point with band energies (12 atoms, 36 k-points, bands at 7 k-points): 99 s on 16 vCPUs (Intel Xeon).", "Our DFT code, r²SCAN single point with independent-particle optics, 2 runs (12 atoms, 80 k-points): 16 s (1 k-point for the optics, 41 empty bands) and 8.2 min (60 empty bands, k·p interpolation between the k-points) on 4 vCPUs (Intel Xeon).", "Together these used 60 vCPU-minutes."]}}